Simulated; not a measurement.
{"formula": "DyMn2Si2", "space_group": "I4/mmm", "property": "altermagnetism and spin splitting", "method": {"name": "r²SCAN", "program": "our DFT code", "known_error": "Its classing of a given order agreed with a second analysis for all 137 antiferromagnets in our tests, so it is as sure as the calculated order and structure."}, "notes": ["The class leaves out the moments of the 4f electrons that are held in the core, and so holds only while those have no order of their own.", "The remaining notes are on the crystal's structure and ground state.", "Dy is calculated as trivalent, with its 4f electrons held in the core, so their moment and levels are left out. Its PAW file is pslibrary's, regenerated with an added f projector that was set by agreement with VASP.", "r²SCAN can give a metal moments that are too large, or that the real one lacks, and can choose the wrong order."], "structure": {"cell": {"a": 3.876, "c": 10.464}, "sites": [["Dy", "2a", 0, 0, 0], ["Mn", "4d", 0, 0.5, 0.25], ["Si", "4e", 0, 0, 0.3825]], "relaxed_in": "r²SCAN", "starting_structure": "a calculated one from the Materials Project"}, "values": {"is_altermagnet_without_4f_moments": false, "largest_spin_moment_within_a_sphere_without_4f_moments_μB": 2.36}, "ground_state": {"method": "r²SCAN", "program": "our DFT code", "energy_above_hull_meV_per_atom": 0, "magnetic_order_without_4f_moments": "antiferromagnetic"}, "notes_on_the_results": {"notes": ["In the calculated order, spins are parallel out to 3.88 Å, and opposed in all of the Mn–Mn pairs at 5.23 Å and in none at 5.48 Å. The real crystal's pattern can be another.", "It isn't an altermagnet, since a translation takes one spin's atoms to the other's, which makes the two spins' bands the same at every k-point. None of the orders that were searched is one."]}}